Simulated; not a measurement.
{"formula": "CsFe(CO3)2", "space_group": "R-3", "property": "relaxed structure and formation energy", "method": {"name": "r²SCAN+U (U = 2.5 eV on Fe)", "program": "dft", "known_error": "On oxides and halides with a U in our tests, it missed measured formation enthalpies by 0.03 eV per atom and volumes by 1% on average. Its competing phases and elements may have used any of our builds. Put on one zero, their energies agreed within 0.13 meV per atom in nine of ten, but about one magnetic run in fifty ended in another state."}, "notes": ["A learned potential took the relaxation's first steps, and DFT finished it. No distortion of lower symmetry was looked for, except any that an order of spins or orbitals brings, so the crystal may be unstable against one.", "The hull is built from a list of measured and predicted phases of these elements, in the same method. Most of those were relaxed by a learned potential and then loosely by DFT, which in a few left the potential's cell as it was.", "The energies of the metals with a U, and of O₂, F₂ and Cl₂, each have a shift that is fitted to measured formation enthalpies.", "The formation energy is relative to bcc Cs, Fe's fitted energy, graphite and O₂'s fitted energy.", "Our list of phases has no other structure of this formula, so none was compared.", "Its gap is called direct or indirect in the zone of the magnetic cell, which is twice as large as the crystal's primitive cell and folds its bands.", "In our tests on oxides, the gap in r²SCAN with a U missed measured ones by 0.5 eV on average, and was about as often too wide as too narrow.", "r²SCAN+U can choose the wrong magnetic order, or give one to a crystal that really has none."], "caution": "Some of these results are doubtful; see the notes after them.", "structure": {"cell": {"a": 4.876, "c": 20.531}, "sites": [["Cs", "3a", 0, 0, 0], ["Fe", "3b", 0, 0, 0.5], ["C", "6c", 0, 0, 0.2212], ["O", "18f", 0.0453, 0.4386, 0.8898]], "relaxed_in": "r²SCAN+U (U = 2.5 eV on Fe)", "before_relaxation": {"source": "a guess, made by putting other elements into another crystal's structure, and relaxing or resizing it with learned potentials", "space_group": "R-3", "cell": {"a": 4.883, "c": 20.408}, "sites": [["Cs", "3a", 0, 0, 0], ["Fe", "3b", 0, 0, 0.5], ["C", "6c", 0, 0, 0.221], ["O", "18f", 0.0428, 0.4424, 0.8898]]}}, "values": {"formation_energy_eV_per_atom": -1.737, "energy_above_hull_meV_per_atom": 0, "band_gap_eV": 2.4, "gap_is_direct": false, "least_direct_gap_eV": 2.49, "density_g_per_cm3": 3.64, "volume_Å3_per_atom": 14.09, "magnetic_order": "antiferromagnetic", "kind_of_order_is_decided_in_this_method": true, "net_moment_μB_per_formula_unit": 0.0, "dimensions_of_bonding": 3, "is_polar": false, "nearest_neighbours_Å": {"C–O": 1.28, "Fe–O": 2.02, "Cs–O": 3.04}, "neighbours": {"Cs": "12 O (6 at 3.04 and 6 at 3.64 Å)", "Fe": "6 O at 2.02 Å [FeO₆ octahedron]", "C": "3 O at 1.28 Å", "O": "1 C at 1.28 Å, 1 Fe at 2.02 Å (C–O–Fe 132°) and 2 Cs at 3.04 and 3.64 Å"}, "shortest_distances_of_other_pairs_Å": {"Cs–C": 3.64}, "lowest_mixture_of_other_formulas": [{"formula": "Cs2C2O5", "space_group": "P2_1", "share_of_atoms": 0.45, "formation_energy_eV_per_atom": -1.837, "structure_is_from": "our own calculations"}, {"formula": "CO2", "space_group": "Pa-3", "share_of_atoms": 0.3, "formation_energy_eV_per_atom": -1.463, "structure_is_from": "the Materials Project"}, {"formula": "Fe2O3", "space_group": "R-3c", "share_of_atoms": 0.25, "formation_energy_eV_per_atom": -1.703, "structure_is_from": "the Materials Project"}], "energy_above_that_mixture_meV_per_atom": -45}, "notes_on_the_results": {"notes": ["Through its 6 O, Fe shares corners with 6 C. Through its 3 O, C shares corners with 3 Fe. That count leaves out Cs.", "The relaxed crystal is itself among the listed phases, one built by analogy with a form of RbFeC₂O₆.", "A non-collinear magnetic order, of which none was calculated, is likely to be lower.", "Occupations of the d shells' natural orbitals, out of 1 for each spin, with U = 2.5 eV on Fe: Fe, majority 1.00 × 2, 0.99 × 3 and minority 0.24 × 2, 0.09, 0.08 × 2."]}, "run_times": {"relaxation_and_ground_state": ["The learned potential PET-OMat, first guess at the structure, which DFT may not use (10 atoms): 11 s on 4 vCPUs (AMD EPYC).", "r²SCAN+U single point, 7 runs (spin-polarised): from 9 s (10 atoms, 81 k-points) to 16 s (10 atoms, 128 k-points, light settings) on 4 vCPUs (Intel Xeon), summing to 86 s.", "r²SCAN+U single point, 5 runs (spin-polarised): from 5 s (20 atoms, 54 k-points, light settings) to 23 s (20 atoms, 196 k-points) on 16 vCPUs, summing to 64 s.", "r²SCAN+U relaxation (10 atoms, 81 k-points, spin-polarised, 7 steps): 13 s on 16 vCPUs (Intel Xeon).", "r²SCAN+U single point (10 atoms, 81 k-points, light settings): 33 s on 4 vCPUs (Intel Xeon).", "r²SCAN+U single point with band energies, 3 runs (20 atoms, 196 k-points, spin-polarised): from 18 s (bands at 88 k-points) to 58 s (bands at 155 k-points) on 16 vCPUs, summing to 1.9 min.", "Together these used 60 vCPU-minutes."]}}